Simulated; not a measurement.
{"formula": "AgIn3P2Se2", "space_group": "P-4m2", "property": "band gap under pressure", "method": {"name": "r²SCAN+rVV10, from cells of slightly less and more volume with the shape and atoms relaxed, at 0 K", "program": "dft", "known_error": "In our tests of r²SCAN on nine mostly stiff crystals without moments, the gap's dE/d ln V was on average 1.0 eV from the measured one and its dE/dP 7 meV per GPa, though a soft crystal's error per GPa can be many times that."}, "notes": ["The remaining notes are on the crystal's structure and ground state.", "r²SCAN+rVV10 puts Cu's and Ag's filled d levels too high, so such a compound's gap is typically 0.6 to 1.1 eV too narrow, and can close."], "structure": {"cell": {"a": 4.173, "c": 12.184}, "sites": [["Ag", "1a", 0, 0, 0], ["In", "1d", 0, 0, 0.5], ["In", "2f", 0.5, 0.5, 0.2598], ["P", "2g", 0, 0.5, 0.3796], ["Se", "2g", 0, 0.5, 0.8686]], "relaxed_in": "r²SCAN+rVV10", "starting_structure": "a calculated one, made by putting other elements into a structure from the Materials Project or the Crystallography Open Database and relaxing it with the learned potential PET-OMat"}, "values": {"gap_slope_with_pressure_meV_per_GPa": 49.9, "gap_slope_with_log_volume_eV": -3.08, "least_direct_gap_slope_with_log_volume_eV": -3.08, "hydrostatic_bulk_modulus_GPa": 61.8}, "ground_state": {"method": "r²SCAN+rVV10", "program": "dft", "energy_above_hull_meV_per_atom": 12, "band_gap_eV": 0.43, "magnetic_order": "none"}, "notes_on_the_results": {"notes": ["With 2% less and more volume (steps of 0.02 in ln V), and the shape and atoms relaxed, the pressure changes by +1.30 and −1.18 GPa, which is a bulk modulus of 61.8 GPa. Each 1% of volume changes a by 0.34% and c by 0.32%.", "The r²SCAN+rVV10 gap changes by +63 meV when squeezed and by −61 meV when stretched, so dE/d ln V is −3.08 eV and dE/dP is 49.9 meV per GPa.", "The gap stays direct, so the least direct gap has nearly the same slope."]}, "run_times": {"this_property": ["r²SCAN+rVV10 relaxation in a fixed cell, 5 runs (8 atoms, 243 k-points): from 9 s (2 steps) to 38 s (4 steps) on 16 vCPUs, summing to 96 s.", "r²SCAN+rVV10 single point with band energies, 3 runs (8 atoms, 128 k-points, bands at 30 k-points): 34 s each on 4 vCPUs (Intel Xeon), summing to 1.7 min.", "Together these used 32 vCPU-minutes."]}}